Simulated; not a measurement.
{"formula": "Mg2MoGa3", "space_group": "Cmcm", "property": "electric field gradients and quadrupole couplings", "method": {"name": "r²SCAN", "program": "dft", "known_error": "In our tests on 74 crystals, 83 quadrupole couplings of various elements lay typically 10% from the measured ones, and within 25% four times in five, though small ones can be far off."}, "notes": ["The gradients are for atoms at rest. Vzz is the tensor's principal value of largest size. A coupling is the size of eQVzz/h, for the isotope's tabulated quadrupole moment Q (Stone, IAEA, INDC(NDS)-0833, 2021). A site's number counts its element's sites in the structure's order."], "caution": "Some of these results are doubtful; see the notes after them.", "values": {"sites": {"Mg": {"Vzz_1e21_V_per_m2": 1.66, "asymmetry": 0.04, "isotope": "25Mg", "quadrupole_coupling_size_MHz": 7.97, "highest_NQR_line_MHz": 2.39}, "Mo": {"Vzz_1e21_V_per_m2": -1.39, "asymmetry": 1.0, "isotope": "95Mo", "quadrupole_coupling_size_MHz": 0.741, "highest_NQR_line_MHz": 0.196}, "Ga1": {"Vzz_1e21_V_per_m2": -16.8, "asymmetry": 0.16, "Vzz_axis": "towards a neighbouring Mo", "isotope": "69Ga", "quadrupole_coupling_size_MHz": 69.4, "highest_NQR_line_MHz": 34.8}, "Ga2": {"Vzz_1e21_V_per_m2": -15.4, "asymmetry": 0.03, "Vzz_axis": "towards a neighbouring Mo", "isotope": "69Ga", "quadrupole_coupling_size_MHz": 63.5, "highest_NQR_line_MHz": 31.8}}}, "structure": {"cell": {"a": 5.442, "b": 8.886, "c": 8.661}, "sites": [["Mg", "8f", 0, 0.3197, 0.0697], ["Mo", "4c", 0, 0.8428, 0.25], ["Ga", "4a", 0, 0, 0], ["Ga", "8g", 0.2343, 0.5911, 0.25]], "relaxed_in": "r²SCAN", "starting_structure": "a guess, made by putting other elements into another crystal's structure, and relaxing or resizing it with learned potentials"}, "ground_state": {"method": "r²SCAN", "program": "dft", "energy_above_hull_meV_per_atom": 0, "magnetic_order": "none"}, "notes_on_the_results": {"notes": ["By Löwdin's projections, Ga1's p orbital along the axis of Vzz holds 1.04 electrons, and the two across it 0.76 each on average; Ga2's p orbital along the axis of Vzz holds 1.03 electrons, and the two across it 0.79 each on average. These counts move charge from anions to cations, so they compare only between sites with like neighbours, and to about 0.03 electron. In our tests such counts followed large changes of a gradient, but not always those of about 10%.", "At Mg and Mo, a coarser mesh of k-points may change the gradient by up to a quarter, or by 0.04 × 10²¹ V/m² where it is small.", "Where the asymmetry is near 1, Vzz's sign and axis say little."]}, "run_times": {"this_property": ["r²SCAN single point with electric field gradients, 2 runs (12 atoms): 9 s (500 k-points) and 16 s (1,008 k-points) on 16 vCPUs (AMD EPYC).", "r²SCAN single point (12 atoms, 500 k-points): 10 s on 16 vCPUs (AMD EPYC).", "Together these used 9.3 vCPU-minutes."]}}